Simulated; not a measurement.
{"formula": "Rb2TaSeCl5", "space_group": "I4mm", "property": "orbital make-up of the electronic states", "method": {"name": "r²SCAN+rVV10, with Löwdin's projections of the states", "program": "our DFT code", "known_error": "In our tests on 61 crystals, our DFT code and VASP agreed within 0.05 eV on a centre and 1 point on a share nine times in ten, but another choice of orbitals often changes a share by 10 to 60% of itself, and typically moves a centre by 0.1 eV, or by 0.3 for an early metal's d and 0.7 for a metal's p."}, "notes": ["Our DFT code projects the states on free atoms' orbitals, made orthogonal by Löwdin's method, and our own script averages over energy, so counts and shares are approximate.", "A shell's centre is the mean energy of the middle 80% of its filled states, over all its element's atoms, and its marks are the means around their 10% and 90% points. Its count includes its share of the bonds, so a formally empty shell has one too.", "Energies are from the valence-band top, and states are counted down to −17 eV. A shell may have gaps between its marks, so its centre is a mean and needn't be a level. Weight in a distant band can pull a mark far out, and the centre too.", "The shares of the highest filled and the lowest empty state are means over any states that are degenerate with them. Those within 0.3 eV can differ, since a flatter band nearby can outweigh that state.", "The rest of the states lies in shells that aren't named, such as most elements' outer s, or in no orbital, as between the atoms. Most metals' empty p shells aren't projected on, so their neighbours' counts and shares take in part of that weight.", "These states are calculated without spin–orbit coupling, which would split Rb 4p, Se 4p and Ta 5d.", "The remaining notes are on the crystal's structure and ground state.", "The gap of a halide in r²SCAN+rVV10 is typically 25 to 35% too narrow, by our tests.", "With spin–orbit coupling a gap in r²SCAN+rVV10 is usually too narrow, so it needn't be nearer the real one than the gap without."], "values": {"filled_shells": {"Rb 4p": {"electrons_per_atom": 6.0, "centre_eV": -9.58, "lower_mark_eV": -9.6, "upper_mark_eV": -9.5}, "Ta 5d": {"electrons_per_atom": 3.4, "centre_eV": null, "lower_mark_eV": null, "upper_mark_eV": -0.8}, "Se 4p": {"electrons_per_atom": 4.5, "centre_eV": -0.92, "lower_mark_eV": -3.0, "upper_mark_eV": -0.2}, "Cl 3p": {"electrons_per_atom": 5.5, "centre_eV": -2.58, "lower_mark_eV": -4.1, "upper_mark_eV": -1.1}}, "shares_within_0.3_eV_of_the_valence_band_top_percent": {"Se 4p": 57, "Cl 3p": 31, "Ta 5d": 10, "the rest": 2}, "shares_within_0.3_eV_of_the_conduction_band_bottom_percent": {"Ta 5d": 74, "Cl 3p": 20, "the rest": 6}, "shares_of_the_highest_filled_state_percent": {"Se 4p": 56, "Cl 3p": 31, "Ta 5d": 12, "the rest": 1}, "shares_of_the_lowest_empty_state_percent": {"Ta 5d": 76, "Cl 3p": 15, "the rest": 9}}, "structure": {"cell": {"a": 7.017, "c": 10.267}, "sites": [["Rb", "4b", 0, 0.5, 0], ["Ta", "2a", 0, 0, 0.2285], ["Se", "2a", 0, 0, 0.001], ["Cl", "2a", 0, 0, 0.4804], ["Cl", "8c", 0.2404, 0.2404, 0.2529]], "relaxed_in": "r²SCAN+rVV10", "starting_structure": "a calculated one from the Alexandria database"}, "ground_state": {"method": "r²SCAN+rVV10", "program": "our DFT code", "energy_above_hull_meV_per_atom": 0, "magnetic_order": "none"}, "notes_on_the_results": {"notes": ["Part of Ta 5d lies far down, among the s bands, which pull its lower mark down to −11.1 eV, and can pull its centre too, which comes out at −3.69 eV, so neither is given as a value.", "The highest energy at which Rb 4p holds most of the states is −9.43 eV, and the next band begins 4.35 eV above that."]}, "run_times": {"this_property": ["Our DFT code, r²SCAN+rVV10 single point with density of states (9 atoms, 5×5×5 k-mesh, 11×11×11 k-mesh for the density of states): 23 s on 16 vCPUs (Intel Xeon)."]}}